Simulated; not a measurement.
{"formula": "Ca2Ga3Al4Ge", "space_group": "P-4m2", "property": "Bader charges", "method": {"name": "r²SCAN, with Bader's analysis of the density", "program": "our DFT code", "known_error": "In our tests on over 100 crystals, our DFT code's and VASP's mean charges of an element differed by 0.01 e in the median, and by about 0.3 e at most, in perchlorates, where our DFT code's match a calculation with all the electrons."}, "notes": ["Sites are numbered by element in the order of the structure's list, and are given only where an element's atoms differ by 0.05 e or more.", "A Bader charge is not an oxidation state: in a salt it's usually smaller, and in an alloy it also counts how the atoms share the space.", "Our own script averages the atoms' charges, and gives any maximum of the density on a bond between two like atoms of a non-metal or metalloid to those atoms.", "Electrons between the atoms, as in an electride, count as an atom's unless the density has a maximum there."], "structure": {"cell": {"a": 4.386, "c": 10.568}, "sites": [["Ca", "2g", 0, 0.5, 0.2453], ["Ga", "1a", 0, 0, 0], ["Ga", "2g", 0, 0.5, 0.6362], ["Al", "1c", 0.5, 0.5, 0.5], ["Al", "1d", 0, 0, 0.5], ["Al", "2g", 0, 0.5, 0.8705], ["Ge", "1b", 0.5, 0.5, 0]], "relaxed_in": "r²SCAN", "starting_structure": "a calculated one from the Alexandria database"}, "values": {"mean_charges_e": {"Ca": 1.4, "Ga": -1.92, "Al": 1.15, "Ge": -1.64}, "charges_of_unlike_sites_e": {"Ga1": -1.31, "Ga2": -2.22, "Al1": 1.03, "Al2": 1.02, "Al3": 1.27}, "mean_basin_volumes_Å3": {"Ca": 15.0, "Ga": 30.9, "Al": 12.9, "Ge": 29.1}}, "ground_state": {"method": "r²SCAN", "program": "our DFT code", "energy_above_hull_meV_per_atom": 94, "magnetic_order": "none"}, "run_times": {"this_property": ["Our DFT code, r²SCAN single point with Bader charges (10 atoms, 432 k-points): 39 s on 4 vCPUs (AMD EPYC)."]}}